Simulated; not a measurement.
{"formula": "ScZr4N5", "space_group": "I4/m", "property": "orbital make-up of the electronic states", "method": {"name": "r²SCAN, with Löwdin's projections of the states", "program": "our DFT code", "known_error": "In our tests on 61 crystals, our DFT code and VASP agreed within 0.05 eV on a centre and 1 point on a share nine times in ten, but another choice of orbitals often changes a share by 10 to 60% of itself, and typically moves a centre by 0.1 eV, or by 0.3 for an early metal's d and 0.7 for a metal's p."}, "notes": ["Our DFT code projects the states on free atoms' orbitals, made orthogonal by Löwdin's method, and our own script averages over energy, so counts and shares are approximate.", "A shell's centre is the mean energy of the middle 80% of its filled states, over all its element's atoms, and its marks are the means around their 10% and 90% points. Its count includes its share of the bonds, so a formally empty shell has one too.", "What a shell has below the lowest energy that is counted, as in the 2s bands of N, O and F, is left out, so its count can be short.", "Energies are from the Fermi level, and states are counted down to −12 eV. A shell may have gaps between its marks, so its centre is a mean and needn't be a level. Weight in a distant band can pull a mark far out, and the centre too.", "Densities of states are of both spins, and are converged to about 5%, except beside narrow peaks and in dips. Those at the Fermi level are averaged over about 0.1 eV, so beside a steep edge they take in its tail.", "The rest of the states lies in shells that aren't named, such as most elements' outer s, or in no orbital, as between the atoms. Most metals' empty p shells aren't projected on, so their neighbours' counts and shares take in part of that weight.", "The d shell of Sc is wide enough to take in part of the neighbours' states, so its weight in the filled states and at the Fermi level can be too high."], "structure": {"cell": {"a": 7.218, "c": 4.571}, "sites": [["Sc", "2a", 0, 0, 0], ["Zr", "8h", 0.2009, 0.3976, 0], ["N", "2b", 0, 0, 0.5], ["N", "8h", 0.0977, 0.7024, 0]], "relaxed_in": "r²SCAN", "starting_structure": "a calculated one from the Alexandria database"}, "values": {"filled_shells": {"Sc 3d": {"electrons_per_atom": 1.5, "centre_eV": -4.21, "lower_mark_eV": -6.3, "upper_mark_eV": -0.7}, "Zr 4d": {"electrons_per_atom": 2.4, "centre_eV": -4.31, "lower_mark_eV": -6.6, "upper_mark_eV": -0.6}, "N 2p": {"electrons_per_atom": 4.2, "centre_eV": -5.12, "lower_mark_eV": -6.6, "upper_mark_eV": -3.6}}, "states_at_the_fermi_level_per_eV_per_atom": 0.29, "mean_states_per_eV_per_atom_in_ranges_from_the_fermi_level": {"−1.5 to 0 eV": 0.2, "−0.3 to 0 eV": 0.26, "0 to 0.3 eV": 0.31, "0 to 1.5 eV": 0.37}, "shares_at_the_fermi_level_percent": {"Zr 4d": 69, "N 2p": 17, "Sc 3d": 11, "the rest": 3}, "states_at_the_fermi_level_per_eV_per_atom_of_its_element": {"Sc 3d": 0.32, "Zr 4d": 0.5, "N 2p": 0.099}}, "ground_state": {"method": "r²SCAN", "program": "our DFT code", "energy_above_hull_meV_per_atom": 5, "magnetic_order": "none"}, "notes_on_the_results": {"notes": ["Within 1.5 eV of the Fermi level the density of states, per eV and atom and averaged over about 0.1 eV, is highest (0.43) at the upper end of that range. Within 1.5 eV of the Fermi level it is lowest (0.13) at the lower end of that range."]}, "run_times": {"this_property": ["Our DFT code, r²SCAN single point with density of states (10 atoms, 9×9×9 k-mesh, 17×17×17 k-mesh for the density of states): 19 s on 16 vCPUs (AMD EPYC)."]}}